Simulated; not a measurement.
{"fragment": "O", "formula": "O", "covered_by": "O*, 18 in the cell, or 11.7 a nm²", "face": "NbSi₂(10-12)", "about": "Part of a network of reactions for the thermal atomic layer deposition of NbSi2 on itself. The slab was cut from the crystal at rev-vdW-DF2's lattice (a = 4.810, c = 6.607 Å), and is 7.6 Å thick, with its lowest 52% of atoms held and Si outermost. In rev-vdW-DF2 it had the lowest surface energy, by only 1 to 3%, of 24 endings of 6 low-index faces that aren't polar, each in its smallest cell, at chemical potentials midway between those of the film's equilibria with its two neighbouring solids. In rev-vdW-DF2's tests of this slab with Cl, CO and an adatom, a finer k-mesh than the energies' moved an energy of adsorption by up to 0.006 eV (0.5%), a wider cell (where the site was the same) by 0.01 eV (1.0%), and more held layers by 0.03 eV (2.5%), where the percentages are of those energies' mean size.", "method": "Plane-wave PAW DFT in our DFT code. rev-vdW-DF2 made the structures and vibrations, from starts that learned potentials proposed, and r²SCAN+rVV10, optB88-vdW and RPBE are single points on those structures. optB88-vdW is close kin to rev-vdW-DF2, so their agreement shows little. RPBE has no dispersion, so it binds large fragments too weakly, to the slab and to each other. A star marks what is adsorbed. Energies are electronic, with no zero-point energy unless they say so. PET-MAD ran with D3 dispersion. The slab is Nb27Si60, with its lowest 45 atoms held, in a cell of 1.53 nm² by 22.5 Å, with a dipole correction. Its k-mesh is 2×2 shifted for structures and 3×3 shifted for energies, which are extrapolated from a Gaussian smearing of 0.2 eV. Each energy had a search for lower electronic states. rev-vdW-DF2's also tested for a magnet, and the other methods have spin only where it found one. In a bond or a structure the slab's atoms are marked (s) and the layer's (l), and z is from the slab's highest atom under the layer alone. Atoms count as bonded within 1.22 times the sum of their covalent radii plus 0.1 Å, and hollows of different stacking aren't told apart. Wavenumbers are with the slab held still, so by the reduced mass the stretch of a bond to one of its atoms is too low, by up to about half where that atom is much the lighter. The layer is held still too, so the stretch of a heavy atom's bond to one of its light atoms can be several times too low. The layer's copies are spectators, and whatever the equation names is added to them. Every structure has that same count, which stay whole on the slab but are arranged anew, and its energy is taken against the layer alone, as its own search arranged it, which needn't be the lowest way. What is added can squeeze the spectators into the rest of a small cell, which can cost more than on a wide face at this coverage. Only a metal atom that is added, bare or in a complex, may bond to spectators, and not if one of its ligands is their like. Any other bond to one counts as another species, and so as another step. Whether such a layer would form, or last at a process's temperature, isn't tested here.", "the_layer_alone_in_rev-vdW-DF2": {"copies_by_their_bonds": {"O to 2 Si": 6, "O to 2 Nb and 1 Si": 6, "O to 1 Nb and 1 Si": 3, "O to 1 Nb and 2 Si": 3}, "it_rebuilds_the_face": "It moves atoms of the slab by up to about 1.2 Å."}, "known_errors": ["Against 9 binding energies of H, O and small molecules on Ru, Rh and Ir, derived from measurements, the mean absolute error was 0.33 eV (29% of the mean size) in rev-vdW-DF2, 0.49 (43%) in r²SCAN+rVV10, 0.33 (29%) in optB88-vdW and 0.29 (25%) in RPBE. In rev-vdW-DF2, all of them were too strong. RPBE's error is mostly that of NH₃ and two alkanes, which it binds too weakly or not at all. In rev-vdW-DF2, 7 differences between them of over 0.2 eV (0.61 on average) were 25% off, and 100% had the right sign. So rev-vdW-DF2 missed our pass mark (0.2 eV and 25%, with differences under 50% off and 85% right in sign). Trends between faces are barely tested. No measured case had a halogen, a precursor or a large ligand, or was on Mo or a compound.", "That check is of clean faces. Among spectators only two values were checked, water's binding among O on Ru and CO's barrier to burning among O on Rh (with 0.44 of a layer, against the measured 0.5), and the mean absolute error was 0.18 eV (20% of the mean size) in rev-vdW-DF2, 0.33 (37%) in r²SCAN+rVV10, 0.18 (21%) in optB88-vdW and 0.27 (30%) in RPBE. These are too few for a pass.", "A lower arrangement may exist. A fragment that is no step's reactant has seldom had such a start.", "Of 161 random states and tops on covered faces, a search twice as long from another seed found one lower by over 0.1 eV for 29 (18%), by 1.12 eV at most, and only a higher one for 25. It found one for 1 of the 2 that had none.", "In 14 random cases with no spin in the narrower cells, VASP's r²SCAN+rVV10 gave the saddles' heights over their two ends within 0.008 eV of this program's on average (1.0% of their mean size), and 0.04 eV at worst."], "search": "The learned potential PET-MAD relaxed 118 starts, and then 64 changes to the lowest. Another learned potential relaxed the lowest again. DFT relaxed 2 of the proposed structures.", "reaction": "H2O(g) → O* + H2(g)", "its_energy_eV": {"covered": {"rev-vdW-DF2": -1.54, "r²SCAN+rVV10": -1.66, "optB88-vdW": -1.71, "RPBE": -1.08, "range": "0.63 eV, 42% of their mean size (0.17 eV without RPBE)", "signs": "agree"}, "clean": {"rev-vdW-DF2": -1.45, "r²SCAN+rVV10": -1.47, "optB88-vdW": -1.62, "RPBE": -0.98}}, "rise_from_the_clean_face_eV": {"rev-vdW-DF2": -0.09, "r²SCAN+rVV10": -0.19, "optB88-vdW": -0.09, "RPBE": -0.09, "range": "0.10 eV, 87% of their mean size (0.10 eV without RPBE)", "signs": "agree"}, "in_rev-vdW-DF2": {"bonded": "O to 2 Si", "bonded_on_the_clean_face": "O to 2 Nb and 1 Si", "bonds_to_the_slab_Å": {"O1–Si(s)": [1.66, 1.66]}, "bader_charge_e": -1.61, "work_function_eV": {"the_layer_alone": 5.6, "with_it": 5.73}, "wavenumbers_cm-1": "278 588 719", "to_the_nearest_spectators_Å": ["O1–O(l) 2.61", "O1–O(l) 2.66", "O1–O(l) 2.68"], "structure_Å": "O1 0.00 0.00 1.07; Si(s) -1.05 0.73 0.00; Si(s) 0.71 -1.24 0.23; O(l) -0.53 -2.33 0.00; O(l) -0.26 2.10 -0.54; O(l) -2.35 1.26 0.85"}, "notes_on_the_results": {"doubts": ["O*, with the layer, moves an atom of the slab by about 1.23 Å, so it doesn't simply lie on the face as that was cut.", "O* on the clean face moves an atom of the slab by 0.78 Å, so it doesn't simply lie on the face as that was cut."]}, "run_times": ["a search for a fragment's layers with the learned potential PET-MAD (123 atoms): 10,681 s on 16 vCPUs (AMD EPYC).", "anneals by molecular dynamics, and relaxations with a learned potential, and not DFT (105 atoms): 36 s on one shared H100.", "relaxations with a learned potential, and not DFT, 2 runs (105 to 106 atoms): 1 to 2 s each on one shared H100.", "rev-vdW-DF2 relaxation of a slab in our DFT code, 6 runs (105 to 106 atoms): 72 to 146 s each on 16 vCPUs (AMD EPYC).", "rev-vdW-DF2 single point on a slab in our DFT code, with a search for lower electronic states, 3 runs (105 to 106 atoms): 21 to 614 s each on 16 vCPUs (AMD EPYC, Intel Xeon).", "a search for a fragment's poses with the learned potential PET-MAD (88 atoms): 60 s on 16 vCPUs (AMD EPYC).", "a search for a fragment's poses among spectators with the learned potential PET-MAD (106 atoms): 512 s on 16 vCPUs (AMD EPYC).", "r²SCAN+rVV10 single point on a slab in our DFT code, with a search for lower electronic states, 2 runs (105 to 106 atoms): 190 to 309 s each on 16 vCPUs (AMD EPYC, Intel Xeon).", "optB88-vdW single point on a slab in our DFT code, with a search for lower electronic states, 2 runs (105 to 106 atoms): 57 to 117 s each on 16 vCPUs (AMD EPYC, Intel Xeon).", "RPBE single point on a slab in our DFT code, with a search for lower electronic states, 2 runs (105 to 106 atoms): 44 to 59 s each on 16 vCPUs (AMD EPYC).", "rev-vdW-DF2 force constants of an adsorbate by finite differences in our DFT code (106 atoms): 161 s on 16 vCPUs (Intel Xeon)."]}